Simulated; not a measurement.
{"formula": "Y8Rh5C12", "space_group": "C2/m", "property": "vacancy", "of": {"defect": "Rh vacancy", "site": ["Rh", "4i", 0.117, 0, 0.1262], "charge": 0}, "method": {"name": "r²SCAN supercell, relaxed in a fixed cell", "program": "dft", "known_error": "In 25 pure metals the vacancy's energy was 0.3 eV from the measured one on average and up to 1.1 eV off; no alloy or metallic compound was checked, and of magnetic compounds only two oxides, whose O vacancies were 0.3 and 0.9 eV too high."}, "notes": ["It is in a supercell of 100 atoms that repeats every 10.3 Å.", "In the compound the chemical potential of Rh is at most its element's, and wherever it is lower, the vacancy costs less by as much.", "An element's sites are numbered in the order in which the structure lists them."], "values": {"formation_energy_with_its_atom_put_in_its_element_eV": 1.17, "the_same_with_no_atom_moved_eV": 1.59, "element_as": "fcc Rh (space group Fm-3m)", "change_of_net_moment_muB": 0.0}, "structure": {"cell": {"a": 27.878, "b": 3.559, "c": 7.392, "beta": 93.52}, "sites": [["Y", "4i", 0.2937, 0, 0.8809], ["Y", "4i", 0.3004, 0, 0.391], ["Y", "4i", 0.4122, 0, 0.1713], ["Y", "4i", 0.4536, 0, 0.7057], ["Rh", "2a", 0, 0, 0], ["Rh", "4i", 0.1091, 0, 0.4876], ["Rh", "4i", 0.117, 0, 0.1262], ["C", "4i", 0.0231, 0, 0.7557], ["C", "4i", 0.0482, 0, 0.6143], ["C", "4i", 0.1591, 0, 0.8833], ["C", "4i", 0.168, 0, 0.3466], ["C", "4i", 0.2069, 0, 0.8704], ["C", "4i", 0.2158, 0, 0.3673]], "relaxed_in": "r²SCAN", "starting_structure": "a calculated one from the Materials Project"}, "ground_state": {"method": "r²SCAN", "program": "dft", "energy_above_hull_meV_per_atom": 0, "magnetic_order": "none"}, "notes_on_the_results": {"notes": ["Of the sites that DFT relaxed, the cheapest is Rh3.", "Relaxing moves the nearest atoms: 2 C by 0.19 Å outwards on average.", "A learned potential (PET-OMat) gave DFT its first guesses, and found no other low minimum by pushing the atoms around this vacancy. Also relaxed: Rh2, 0.23 eV higher (its largest move is Rh's 0.29 Å). That comparison is only on the relaxation's coarser k-points. A further site was relaxed only with that potential, which puts Rh1 higher, though it can misrank them."]}, "run_times": {"this_property": ["The learned potential PET-OMat, relaxations of a supercell with a vacancy (99 atoms, 3 defect positions): 2.8 min on 16 vCPUs (AMD EPYC).", "r²SCAN relaxation in a fixed cell, 3 runs (12 k-points, 6 steps): from 2.3 min (100 atoms) to 2.7 min (99 atoms) on 16 vCPUs (Intel Xeon), summing to 7.3 min.", "r²SCAN single point, 8 runs: from 65 s (99 atoms, 12 k-points) to 16 min (99 atoms, 108 k-points) on 16 vCPUs (Intel Xeon), summing to 33 min.", "r²SCAN single point (25 atoms, 48 k-points): 32 s on 4 vCPUs (Intel Xeon).", "Together these used 12 vCPU-hours.", "Its runs, timed or not, include those on the perfect crystal, but not any shared ones behind its element's energy."]}}